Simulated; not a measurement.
{"formula": "ZrSiO4", "space_group": "I4_1/amd", "property": "the electronic and static permittivities, Born charges and optical vibrations at Γ", "method": {"name": "the dielectric response, starting from the crystal as relaxed in r²SCAN0", "program": "our DFT code", "run_in": "r²SCAN0", "as_run": ["Our DFT code calculated the response to a field and the vibrations at Γ by perturbation theory in r²SCAN0, for the relaxed crystal."], "by_quantity": ["birefringence: r²SCAN0, of the electrons alone, at long wavelengths; in size", "refractive index: r²SCAN0, of the electrons alone, at long wavelengths"], "in_general": "Perturbation theory gives the electronic permittivity and, except in most magnets, the Born charges. Where it can't take the ground state's functional, another stands in. Harmonic vibrations give the ions' part. Against measurements, r²SCAN's electronic permittivity was typically 5% off (HSE06's 2%), at worst 31% high or 66% low, and the top frequency 3%. Across 120 crystals, r²SCAN's static permittivity was typically 4% off below 20, and 21% above. Our DFT code gives the electrons' response and force constants. A repeat uses VASP. Our own scripts take slopes where runs give only forces or Berry phases, impose symmetry and sum rules, find the modes, and apply Gonze and Lee's formulas."}, "notes": ["Our DFT code calculated the response to a field and the vibrations at Γ by perturbation theory in r²SCAN0, for the relaxed crystal."], "structure": {"origin_choice": 2, "cell": {"a": 6.587, "c": 5.954}, "sites": [["Zr", "4a", 0, 0.75, 0.125], ["Si", "4b", 0, 0.25, 0.375], ["O", "16h", 0, 0.0661, 0.196]], "relaxed_in": "r²SCAN0", "starting_structure": "a measured one from the Crystallography Open Database"}, "values": {"electronic_permittivity": 3.52, "static_permittivity": 11.5, "refractive_index": 1.877, "birefringence": 0.05, "lowest_optical_vibration_at_Γ_in_cm⁻¹": 145, "highest_vibration_at_Γ_without_the_longitudinal_shift_in_cm⁻¹": 1043, "highest_vibration_at_Γ_with_the_longitudinal_shift_in_cm⁻¹": 1138}, "notes_on_the_results": {"notes": ["Electronic permittivity ε∞, with the ions held: 3.46 in the plane of a and b and 3.65 along c, with a mean of 3.52. Well below the gap and above the vibrations, the mean gives a refractive index of 1.877, and the birefringence is 0.050, with the higher index for a field along c.", "Born charges in e, as means over directions: Zr +5.13, Si +3.58 (principal values +3.21, +3.21 and +4.30), O −2.18 (principal values −3.16, −2.19 and −1.18).", "Static permittivity, with the ions free and the cell held: 11.6 in the plane of a and b and 11.2 along c, with a mean of 11.5. Of the 7.94 that the ions add to the mean, 4.13 comes from the vibration at 281 cm⁻¹ (kinetic energy 47% Zr and 45% O), 2.12 from that at 336 cm⁻¹ (55% O and 43% Zr) and 0.80 from that at 896 cm⁻¹ (62% O and 38% Si). The polar vibrations' mean frequency, weighted by what each adds and taken over inverse squares, is 324 cm⁻¹.", "Optical vibrations at Γ, without the longitudinal shift, run from 145 to 1043 cm⁻¹, and number 33. The lowest one's kinetic energy is 100% O, and the highest one's 64% O and 36% Si. With the field that a long polar wave brings, the highest frequency in any direction is 1138 cm⁻¹, and that vibration's kinetic energy is 53% O and 46% Si."]}, "run_times": {"this_calculation": ["Our DFT code, r²SCAN0 DFPT Γ-point phonons with their ground state (12 atoms, 4×4×4 k-mesh): 5.2 min on 16 vCPUs (Intel Xeon).", "Our DFT code, r²SCAN0 single point (12 atoms, 3×3×3 k-mesh): 8 s on 16 vCPUs (Intel Xeon).", "Our DFT code, r²SCAN0 DFPT permittivity and Born charges with their ground state (12 atoms, 3×3×3 k-mesh): 2.4 min on 16 vCPUs (Intel Xeon).", "Together these used 2.1 vCPU-hours."]}}